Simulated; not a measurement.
{"formula": "Ba3ZrNb4O15", "space_group": "P4bm", "property": "spontaneous polarisation and its reversal", "method": {"name": "r²SCAN, by the Berry phase along a path from a relaxed non-polar structure, at 0 K", "program": "The DFT code, with our own scripts for that structure, the path, the branch and the barrier", "known_error": "In our tests on 22 ferroelectric phases, the polarisation at 0 K was typically 28% from the one measured at finite temperature and usually too high, by half or more in all five with barriers under 5 meV per atom. At worst it was 6.6 times the measured one in SrBi₂Ta₂O₉ and 3.5 times in Sn₂P₂S₆, or 1.9 and 2.3 times other published values, which we took up only after seeing those misses. No measurement tests the barrier or the field."}, "notes": ["The polarisation is the change from the reference, a non-polar structure halfway to the reversed crystal, on the one branch that the Berry phase follows over 7 points of a path from there to the crystal, which are interpolated and not relaxed. It is the charge that this route carries, and one that moves other atoms, or turns whole molecules, can give another size or the opposite sign.", "The reference was relaxed with its symmetry held, and is given with its own axes, origin and order of sites.", "The shifts of the crystal's sites run from the reference to the crystal, and are measured from the mean of the O atoms.", "The reference is the top of the path. Another route could be easier.", "The ideal field comes from the path's steepest slope of the energy against the polarisation, with the whole crystal turning over at once. Real crystals switch at far lower fields, by moving the walls between domains, if they don't break down first.", "The search went on to far references, which take a large shear, or a shift of over 1.2 Å for some atom or 0.56 Å as a root mean square.", "Of two far references that were found, DFT was given only the one that a learned potential, PET-OMat, chose after relaxing each itself. No value here is the potential's.", "References were sought only in the crystal's primitive cell. An antipolar order that needs a larger cell wasn't tried, and could lie far lower, even below the crystal.", "The remaining notes are on the crystal's structure and ground state.", "The gap in r²SCAN is typically 20 to 30% too narrow, by our tests."], "values": {"spontaneous_polarisation_μC_per_cm2": 31.5, "switching_barrier_upper_bound_meV_per_atom": 4.9, "polar_well_depth_upper_bound_meV_per_atom": 4.9, "ideal_switching_field_upper_bound_MV_per_cm": 2.7, "its_components_along_the_axes_μC_per_cm2": {"c": 31.5}, "quanta_between_branches_μC_per_cm2": {"c": 10.0}, "shifts_along_the_polarisation_Å": {"Ba1": 0.1, "Ba2": 0.07, "Zr": 0.01, "Nb": 0.17, "O1": 0.0, "O2": 0.01, "O3": -0.01, "O4": 0.01, "O5": -0.01}, "reference_band_gap_eV": 2.2, "reference_energy_above_the_crystal_meV_per_atom": 4.9, "reference_structure": {"space_group": "P4/mbm", "cell": {"a": 12.728, "c": 4}, "sites": [["Ba", "2a", 0, 0, 0], ["Ba", "4g", 0.173, 0.673, 0], ["Zr", "2c", 0, 0.5, 0.5], ["Nb", "8j", 0.0741, 0.2139, 0.5], ["O", "2d", 0, 0.5, 0], ["O", "4h", 0.2823, 0.7823, 0.5], ["O", "8i", 0.0837, 0.2038, 0], ["O", "8j", 0.0103, 0.6646, 0.5], ["O", "8j", 0.065, 0.8615, 0.5]]}}, "structure": {"cell": {"a": 12.666, "c": 4.074}, "sites": [["Ba", "2a", 0, 0, 0], ["Ba", "4c", 0.1686, 0.6686, -0.0066], ["Zr", "2b", 0.5, 0, 0.479], ["Nb", "8d", 0.0758, 0.2134, 0.5195], ["O", "2b", 0.5, 0, 0.9774], ["O", "4c", 0.2821, 0.7821, 0.4782], ["O", "8d", 0.0109, 0.665, 0.4753], ["O", "8d", 0.0675, 0.8628, 0.4783], ["O", "8d", 0.0803, 0.2059, 0.9751]], "relaxed_in": "r²SCAN", "starting_structure": "a calculated one from the Materials Project"}, "ground_state": {"method": "r²SCAN", "program": "dft", "energy_above_hull_meV_per_atom": 30, "magnetic_order": "none"}, "notes_on_the_results": {"notes": ["The path has a gap at every point that was calculated.", "A far one, in space group P4/mmm, lies 557 meV per atom above the crystal. It gives no polarisation, since it has no gap, or one under 0.15 eV, in r²SCAN (whose gaps are usually too narrow)."]}, "run_times": {"this_property": ["r²SCAN relaxation, 4 runs (46 atoms): from 18 s (16 k-points, 8 steps) to 25 s (81 k-points, 4 steps) on 16 vCPUs (AMD EPYC), summing to 85 s.", "r²SCAN single point, 2 runs (46 atoms): 14 s (81 k-points) and 20 s (126 k-points) on 16 vCPUs.", "r²SCAN single point with band energies, 2 runs (46 atoms, 16 k-points): 8 s (bands at 13 k-points) and 19 s (bands at 25 k-points) on 16 vCPUs (AMD EPYC).", "r²SCAN single point with band energies (46 atoms, 16 k-points, bands at 3 k-points): 23 s on 4 vCPUs (AMD EPYC).", "r²SCAN single point with Berry-phase polarisation, 7 runs (46 atoms, 28 k-points): 38 to 46 s each on 4 vCPUs (AMD EPYC), summing to 5.2 min.", "The learned potential PET-OMat, screening of polarisation-switching paths (46 atoms, 2 paths): 25 s on 4 vCPUs (AMD EPYC).", "Together these used 63 vCPU-minutes."]}}